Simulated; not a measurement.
{"formula": "VMn2Ir", "space_group": "Fm-3m", "property": "magnetocrystalline anisotropy and orbital moments", "method": {"name": "r²SCAN with spin–orbit coupling, by second variation with a local stand-in for r²SCAN's exchange–correlation kernel in the spins' response", "program": "dft", "known_error": "We haven't tested its orbital moments against measurements."}, "notes": ["In the calculated order, spins are opposed in all of the Mn–V pairs at 2.61 Å and in none of the Mn–Mn pairs at 3.02 Å. The real crystal's pattern can be another.", "Orbital moments are means over a site's atoms, within atomic spheres, in second variation, and positive where parallel to the atom's spin.", "The finest k-mesh has 729 points, with 44 empty bands and a smearing of 0.1 eV.", "The remaining notes are on the crystal's structure and ground state.", "r²SCAN can give a metal moments that are too large, or that the real one lacks, and can choose the wrong order.", "r²SCAN's large moments on Mn made several metals' volumes over 5% too large in our tests."], "structure": {"cell": {"a": 6.038}, "sites": [["V", "4a", 0, 0, 0], ["Mn", "8c", 0.25, 0.25, 0.25], ["Ir", "4b", 0.5, 0.5, 0.5]], "relaxed_in": "r²SCAN", "starting_structure": "a calculated one from the Alexandria database"}, "values": {"anisotropy_constant_MJ_per_m3": null, "spin_magnetisation_T": 0.88, "orbital_moments_μB": {"spins along a": {"V": -0.003, "Mn": 0.046, "Ir": -0.051}}}, "ground_state": {"method": "r²SCAN", "program": "dft", "energy_above_hull_meV_per_atom": 0, "magnetic_order": "ferrimagnetic"}, "notes_on_the_results": {"notes": ["Spin–orbit coupling is added to the collinear state by second variation. In r²SCAN the spin moments within atomic spheres are V −2.24, Mn 3.34, Ir 0.30 μB.", "The crystal and its order are cubic, so to second order in the coupling no direction is favoured. The fourth-order constant that is left isn't calculated. In a metal it is usually some hundredths of a MJ/m³, but can be much more where an atom has a large orbital moment."]}, "run_times": {"this_property": ["r²SCAN single point with force-theorem magnetic anisotropy (4 atoms, 9×9×9 k-mesh, spin-polarised): 11 s on 4 vCPUs (AMD EPYC)."]}}